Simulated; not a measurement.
{"series": "A molecule breaks one of a surface atom's bonds (the etchant: HBr; the proton's relay: none; the atom's end groups: (SH); the atom's bonds to the solid: 3; the kind of bond: one to the solid)", "what_changes": "the surface and its site, and where an atom has unlike bonds the one that breaks", "about": "These values are gathered from the members' own records, and the series may have further members that aren't given here. A pair of members is compared in the methods that have both. The methods disagree on it if two put it in opposite orders, each by more than any stated margin, and it's otherwise too close to tell if one is within that margin. Signs are counted likewise. A percentage is null where the mean size is within the margin. Agreement between methods doesn't show that they're right.", "quantities": [{"quantity": "the barrier from the lowest earlier minimum on the surface to the saddle, in eV", "methods_and_checks": [{"for": ["Ge(100)-(2×1), with one SH and one H on each dimer, and every SH on the same side of the row; site 2; (*Ge)₂(*GeH)Ge(SH); bond to *Ge (a back bond)"], "about": "Plane-wave PAW DFT on slabs in the DFT code, with no zero-point terms. A learned potential proposed the structures, r²SCAN+rVV10 converged them, and any other method is a single point on those. Where 17 saddles from the same search were set against experiments, mostly for small molecules on silicon and metals, r²SCAN+rVV10's energy from the gas was off by 0.38 eV on average (70% of their mean size), and too low in 16. Against seven measured activation energies of eliminations from silanes, halodisilanes and germanes in the gas, r²SCAN+rVV10 with zero-point terms was off by 0.18 eV on average (8%), and missed our mark on the changes between like reactions (0.28 eV off, or about 100% of their mean size). On those molecules ωB97M-V (7%) and CCSD(T) (5%) met our marks. The highest step of one atom's removal didn't predict the measured activation energies of eight whole etches of Si and SiO₂, and missed our mark. Three of those, all by halogens or their atoms, had a stage for which no path to a stable product was found, and the other five were off by 0.8 eV on average (about 80%). RPBE has no dispersion term, so can put a state that dispersion binds, as it does a large adsorbed molecule, far too high. The methods' agreement is therefore also counted without it. A value “on a cluster” is a hybrid's on the slab, corrected to the named method on a cluster that is cut from it, and so isn't independent of that hybrid's."}, {"for": ["Ge(100)-(2×1), with one SH and one H on each dimer, and every SH on the same side of the row; site 2; (*Ge)₂(*GeH)Ge(SH); bond to *GeH (a dimer bond)"], "about": "Plane-wave PAW DFT on slabs in the DFT code, with no zero-point terms. A learned potential proposed the structures, r²SCAN+rVV10 converged them, and any other method is a single point on those. Where 17 saddles from the same search were set against experiments, mostly for small molecules on silicon and metals, r²SCAN+rVV10's energy from the gas was off by 0.38 eV on average (70% of their mean size), and too low in 16. Against seven measured activation energies of eliminations from silanes, halodisilanes and germanes in the gas, r²SCAN+rVV10 with zero-point terms was off by 0.18 eV on average (8%), and missed our mark on the changes between like reactions (0.28 eV off, or about 100% of their mean size). On those molecules ωB97M-V (7%) and CCSD(T) (5%) met our marks. The highest step of one atom's removal didn't predict the measured activation energies of eight whole etches of Si and SiO₂, and missed our mark. Three of those, all by halogens or their atoms, had a stage for which no path to a stable product was found, and the other five were off by 0.8 eV on average (about 80%). RPBE has no dispersion term, so can put a state that dispersion binds, as it does a large adsorbed molecule, far too high. The methods' agreement is therefore also counted without it."}], "members": [{"member": "Ge(100)-(2×1), with one SH and one H on each dimer, and every SH on the same side of the row; site 2; (*Ge)₂(*GeH)Ge(SH); bond to *Ge (a back bond)", "r²SCAN+rVV10": 1.14, "HSE06-D3(BJ)": 1.21, "rev-vdW-DF2": 1.09, "RPBE": 1.47, "ωB97M-V on a cluster": 1.31}, {"member": "Ge(100)-(2×1), with one SH and one H on each dimer, and every SH on the same side of the row; site 2; (*Ge)₂(*GeH)Ge(SH); bond to *GeH (a dimer bond)", "note": "Its own record lists a doubt.", "r²SCAN+rVV10": 1.21, "HSE06-D3(BJ)": 1.31, "rev-vdW-DF2": 1.14, "RPBE": 1.45, "ωB97M-V": 1.43}], "agreement": {"margin": 0.03, "all methods but RPBE and ωB97M-V on a cluster": {"on_each_member's_sign": {"agree": 2, "disagree": 0}, "on_each_pair's_order": {"agree": 1, "disagree": 0}}, "all methods": {"on_each_member's_sign": {"agree": 2, "disagree": 0}, "on_each_pair's_order": {"agree": 0, "disagree": 0, "too_close_to_tell": 1}}, "HSE06-D3(BJ) against r²SCAN+rVV10": {"on_each_member's_sign": {"agree": 2, "disagree": 0}, "on_each_pair's_order": {"agree": 1, "disagree": 0}, "mean_difference": 0.085, "mean_absolute_difference_as_percent_of_the_mean_size": 7.2, "mean_absolute_difference_in_changes_between_members_as_percent_of_their_mean_size": 42.9}, "rev-vdW-DF2 against r²SCAN+rVV10": {"on_each_member's_sign": {"agree": 2, "disagree": 0}, "on_each_pair's_order": {"agree": 1, "disagree": 0}, "mean_difference": -0.06, "mean_absolute_difference_as_percent_of_the_mean_size": 5.1, "mean_absolute_difference_in_changes_between_members_as_percent_of_their_mean_size": 28.6}, "RPBE against r²SCAN+rVV10": {"on_each_member's_sign": {"agree": 2, "disagree": 0}, "on_each_pair's_order": {"agree": 0, "disagree": 0, "too_close_to_tell": 1}, "mean_difference": 0.285, "mean_absolute_difference_as_percent_of_the_mean_size": 24.3, "mean_absolute_difference_in_changes_between_members_as_percent_of_their_mean_size": 128.6}}}, {"quantity": "the largest rise on the whole way from the reactants to the products, any desorption included, in eV", "methods_and_checks": [{"for": ["Ge(100)-(2×1), with one SH and one H on each dimer, and every SH on the same side of the row; site 2; (*Ge)₂(*GeH)Ge(SH); bond to *Ge (a back bond)"], "about": "Plane-wave PAW DFT on slabs in the DFT code, with no zero-point terms. A learned potential proposed the structures, r²SCAN+rVV10 converged them, and any other method is a single point on those. Where 17 saddles from the same search were set against experiments, mostly for small molecules on silicon and metals, r²SCAN+rVV10's energy from the gas was off by 0.38 eV on average (70% of their mean size), and too low in 16. Against seven measured activation energies of eliminations from silanes, halodisilanes and germanes in the gas, r²SCAN+rVV10 with zero-point terms was off by 0.18 eV on average (8%), and missed our mark on the changes between like reactions (0.28 eV off, or about 100% of their mean size). On those molecules ωB97M-V (7%) and CCSD(T) (5%) met our marks. The highest step of one atom's removal didn't predict the measured activation energies of eight whole etches of Si and SiO₂, and missed our mark. Three of those, all by halogens or their atoms, had a stage for which no path to a stable product was found, and the other five were off by 0.8 eV on average (about 80%). RPBE has no dispersion term, so can put a state that dispersion binds, as it does a large adsorbed molecule, far too high. The methods' agreement is therefore also counted without it. A value “on a cluster” is a hybrid's on the slab, corrected to the named method on a cluster that is cut from it, and so isn't independent of that hybrid's."}, {"for": ["Ge(100)-(2×1), with one SH and one H on each dimer, and every SH on the same side of the row; site 2; (*Ge)₂(*GeH)Ge(SH); bond to *GeH (a dimer bond)"], "about": "Plane-wave PAW DFT on slabs in the DFT code, with no zero-point terms. A learned potential proposed the structures, r²SCAN+rVV10 converged them, and any other method is a single point on those. Where 17 saddles from the same search were set against experiments, mostly for small molecules on silicon and metals, r²SCAN+rVV10's energy from the gas was off by 0.38 eV on average (70% of their mean size), and too low in 16. Against seven measured activation energies of eliminations from silanes, halodisilanes and germanes in the gas, r²SCAN+rVV10 with zero-point terms was off by 0.18 eV on average (8%), and missed our mark on the changes between like reactions (0.28 eV off, or about 100% of their mean size). On those molecules ωB97M-V (7%) and CCSD(T) (5%) met our marks. The highest step of one atom's removal didn't predict the measured activation energies of eight whole etches of Si and SiO₂, and missed our mark. Three of those, all by halogens or their atoms, had a stage for which no path to a stable product was found, and the other five were off by 0.8 eV on average (about 80%). RPBE has no dispersion term, so can put a state that dispersion binds, as it does a large adsorbed molecule, far too high. The methods' agreement is therefore also counted without it."}], "members": [{"member": "Ge(100)-(2×1), with one SH and one H on each dimer, and every SH on the same side of the row; site 2; (*Ge)₂(*GeH)Ge(SH); bond to *Ge (a back bond)", "r²SCAN+rVV10": 1.14, "HSE06-D3(BJ)": 1.21, "rev-vdW-DF2": 1.09, "RPBE": 1.47, "ωB97M-V on a cluster": 1.31}, {"member": "Ge(100)-(2×1), with one SH and one H on each dimer, and every SH on the same side of the row; site 2; (*Ge)₂(*GeH)Ge(SH); bond to *GeH (a dimer bond)", "note": "Its own record lists a doubt.", "r²SCAN+rVV10": 1.21, "HSE06-D3(BJ)": 1.31, "rev-vdW-DF2": 1.14, "RPBE": 1.45, "ωB97M-V": 1.43}], "agreement": {"margin": 0.03, "all methods but RPBE and ωB97M-V on a cluster": {"on_each_member's_sign": {"agree": 2, "disagree": 0}, "on_each_pair's_order": {"agree": 1, "disagree": 0}}, "all methods": {"on_each_member's_sign": {"agree": 2, "disagree": 0}, "on_each_pair's_order": {"agree": 0, "disagree": 0, "too_close_to_tell": 1}}, "HSE06-D3(BJ) against r²SCAN+rVV10": {"on_each_member's_sign": {"agree": 2, "disagree": 0}, "on_each_pair's_order": {"agree": 1, "disagree": 0}, "mean_difference": 0.085, "mean_absolute_difference_as_percent_of_the_mean_size": 7.2, "mean_absolute_difference_in_changes_between_members_as_percent_of_their_mean_size": 42.9}, "rev-vdW-DF2 against r²SCAN+rVV10": {"on_each_member's_sign": {"agree": 2, "disagree": 0}, "on_each_pair's_order": {"agree": 1, "disagree": 0}, "mean_difference": -0.06, "mean_absolute_difference_as_percent_of_the_mean_size": 5.1, "mean_absolute_difference_in_changes_between_members_as_percent_of_their_mean_size": 28.6}, "RPBE against r²SCAN+rVV10": {"on_each_member's_sign": {"agree": 2, "disagree": 0}, "on_each_pair's_order": {"agree": 0, "disagree": 0, "too_close_to_tell": 1}, "mean_difference": 0.285, "mean_absolute_difference_as_percent_of_the_mean_size": 24.3, "mean_absolute_difference_in_changes_between_members_as_percent_of_their_mean_size": 128.6}}}, {"quantity": "the saddle's energy from the gas, in eV", "methods_and_checks": [{"for": ["Ge(100)-(2×1), with one SH and one H on each dimer, and every SH on the same side of the row; site 2; (*Ge)₂(*GeH)Ge(SH); bond to *Ge (a back bond)"], "about": "Plane-wave PAW DFT on slabs in the DFT code, with no zero-point terms. A learned potential proposed the structures, r²SCAN+rVV10 converged them, and any other method is a single point on those. Where 17 saddles from the same search were set against experiments, mostly for small molecules on silicon and metals, r²SCAN+rVV10's energy from the gas was off by 0.38 eV on average (70% of their mean size), and too low in 16. Against seven measured activation energies of eliminations from silanes, halodisilanes and germanes in the gas, r²SCAN+rVV10 with zero-point terms was off by 0.18 eV on average (8%), and missed our mark on the changes between like reactions (0.28 eV off, or about 100% of their mean size). On those molecules ωB97M-V (7%) and CCSD(T) (5%) met our marks. The highest step of one atom's removal didn't predict the measured activation energies of eight whole etches of Si and SiO₂, and missed our mark. Three of those, all by halogens or their atoms, had a stage for which no path to a stable product was found, and the other five were off by 0.8 eV on average (about 80%). RPBE has no dispersion term, so can put a state that dispersion binds, as it does a large adsorbed molecule, far too high. The methods' agreement is therefore also counted without it. A value “on a cluster” is a hybrid's on the slab, corrected to the named method on a cluster that is cut from it, and so isn't independent of that hybrid's."}, {"for": ["Ge(100)-(2×1), with one SH and one H on each dimer, and every SH on the same side of the row; site 2; (*Ge)₂(*GeH)Ge(SH); bond to *GeH (a dimer bond)"], "about": "Plane-wave PAW DFT on slabs in the DFT code, with no zero-point terms. A learned potential proposed the structures, r²SCAN+rVV10 converged them, and any other method is a single point on those. Where 17 saddles from the same search were set against experiments, mostly for small molecules on silicon and metals, r²SCAN+rVV10's energy from the gas was off by 0.38 eV on average (70% of their mean size), and too low in 16. Against seven measured activation energies of eliminations from silanes, halodisilanes and germanes in the gas, r²SCAN+rVV10 with zero-point terms was off by 0.18 eV on average (8%), and missed our mark on the changes between like reactions (0.28 eV off, or about 100% of their mean size). On those molecules ωB97M-V (7%) and CCSD(T) (5%) met our marks. The highest step of one atom's removal didn't predict the measured activation energies of eight whole etches of Si and SiO₂, and missed our mark. Three of those, all by halogens or their atoms, had a stage for which no path to a stable product was found, and the other five were off by 0.8 eV on average (about 80%). RPBE has no dispersion term, so can put a state that dispersion binds, as it does a large adsorbed molecule, far too high. The methods' agreement is therefore also counted without it."}], "members": [{"member": "Ge(100)-(2×1), with one SH and one H on each dimer, and every SH on the same side of the row; site 2; (*Ge)₂(*GeH)Ge(SH); bond to *Ge (a back bond)", "r²SCAN+rVV10": 0.78, "HSE06-D3(BJ)": 0.81, "rev-vdW-DF2": 0.74, "RPBE": 1.48, "ωB97M-V on a cluster": 1.03}, {"member": "Ge(100)-(2×1), with one SH and one H on each dimer, and every SH on the same side of the row; site 2; (*Ge)₂(*GeH)Ge(SH); bond to *GeH (a dimer bond)", "note": "Its own record lists a doubt.", "r²SCAN+rVV10": 0.85, "HSE06-D3(BJ)": 0.91, "rev-vdW-DF2": 0.8, "RPBE": 1.45, "ωB97M-V": 1.18}], "agreement": {"margin": 0.03, "all methods but RPBE and ωB97M-V on a cluster": {"on_each_member's_sign": {"agree": 2, "disagree": 0}, "on_each_pair's_order": {"agree": 1, "disagree": 0}}, "all methods": {"on_each_member's_sign": {"agree": 2, "disagree": 0}, "on_each_pair's_order": {"agree": 0, "disagree": 0, "too_close_to_tell": 1}}, "HSE06-D3(BJ) against r²SCAN+rVV10": {"on_each_member's_sign": {"agree": 2, "disagree": 0}, "on_each_pair's_order": {"agree": 1, "disagree": 0}, "mean_difference": 0.045, "mean_absolute_difference_as_percent_of_the_mean_size": 5.5, "mean_absolute_difference_in_changes_between_members_as_percent_of_their_mean_size": 42.9}, "rev-vdW-DF2 against r²SCAN+rVV10": {"on_each_member's_sign": {"agree": 2, "disagree": 0}, "on_each_pair's_order": {"agree": 1, "disagree": 0}, "mean_difference": -0.045, "mean_absolute_difference_as_percent_of_the_mean_size": 5.5, "mean_absolute_difference_in_changes_between_members_as_percent_of_their_mean_size": 14.3}, "RPBE against r²SCAN+rVV10": {"on_each_member's_sign": {"agree": 2, "disagree": 0}, "on_each_pair's_order": {"agree": 0, "disagree": 0, "too_close_to_tell": 1}, "mean_difference": 0.65, "mean_absolute_difference_as_percent_of_the_mean_size": 79.8, "mean_absolute_difference_in_changes_between_members_as_percent_of_their_mean_size": 142.9}}}, {"quantity": "the adsorption energy, in eV", "methods_and_checks": [{"for": ["Ge(100)-(2×1), with one SH and one H on each dimer, and every SH on the same side of the row; site 2; (*Ge)₂(*GeH)Ge(SH); bond to *Ge (a back bond)"], "about": "Plane-wave PAW DFT on slabs in the DFT code, with no zero-point terms. A learned potential proposed the structures, r²SCAN+rVV10 converged them, and any other method is a single point on those. Where 17 saddles from the same search were set against experiments, mostly for small molecules on silicon and metals, r²SCAN+rVV10's energy from the gas was off by 0.38 eV on average (70% of their mean size), and too low in 16. Against seven measured activation energies of eliminations from silanes, halodisilanes and germanes in the gas, r²SCAN+rVV10 with zero-point terms was off by 0.18 eV on average (8%), and missed our mark on the changes between like reactions (0.28 eV off, or about 100% of their mean size). On those molecules ωB97M-V (7%) and CCSD(T) (5%) met our marks. The highest step of one atom's removal didn't predict the measured activation energies of eight whole etches of Si and SiO₂, and missed our mark. Three of those, all by halogens or their atoms, had a stage for which no path to a stable product was found, and the other five were off by 0.8 eV on average (about 80%). RPBE has no dispersion term, so can put a state that dispersion binds, as it does a large adsorbed molecule, far too high. The methods' agreement is therefore also counted without it. A value “on a cluster” is a hybrid's on the slab, corrected to the named method on a cluster that is cut from it, and so isn't independent of that hybrid's."}, {"for": ["Ge(100)-(2×1), with one SH and one H on each dimer, and every SH on the same side of the row; site 2; (*Ge)₂(*GeH)Ge(SH); bond to *GeH (a dimer bond)"], "about": "Plane-wave PAW DFT on slabs in the DFT code, with no zero-point terms. A learned potential proposed the structures, r²SCAN+rVV10 converged them, and any other method is a single point on those. Where 17 saddles from the same search were set against experiments, mostly for small molecules on silicon and metals, r²SCAN+rVV10's energy from the gas was off by 0.38 eV on average (70% of their mean size), and too low in 16. Against seven measured activation energies of eliminations from silanes, halodisilanes and germanes in the gas, r²SCAN+rVV10 with zero-point terms was off by 0.18 eV on average (8%), and missed our mark on the changes between like reactions (0.28 eV off, or about 100% of their mean size). On those molecules ωB97M-V (7%) and CCSD(T) (5%) met our marks. The highest step of one atom's removal didn't predict the measured activation energies of eight whole etches of Si and SiO₂, and missed our mark. Three of those, all by halogens or their atoms, had a stage for which no path to a stable product was found, and the other five were off by 0.8 eV on average (about 80%). RPBE has no dispersion term, so can put a state that dispersion binds, as it does a large adsorbed molecule, far too high. The methods' agreement is therefore also counted without it."}], "members": [{"member": "Ge(100)-(2×1), with one SH and one H on each dimer, and every SH on the same side of the row; site 2; (*Ge)₂(*GeH)Ge(SH); bond to *Ge (a back bond)", "r²SCAN+rVV10": -0.36, "HSE06-D3(BJ)": -0.41, "rev-vdW-DF2": -0.34, "RPBE": 0.01, "ωB97M-V on a cluster": -0.27}, {"member": "Ge(100)-(2×1), with one SH and one H on each dimer, and every SH on the same side of the row; site 2; (*Ge)₂(*GeH)Ge(SH); bond to *GeH (a dimer bond)", "note": "Its own record lists a doubt.", "r²SCAN+rVV10": -0.36, "HSE06-D3(BJ)": -0.4, "rev-vdW-DF2": -0.34, "RPBE": 0.0, "ωB97M-V": -0.25}], "agreement": {"margin": 0.03, "all methods but RPBE and ωB97M-V on a cluster": {"on_each_member's_sign": {"agree": 2, "disagree": 0}, "on_each_pair's_order": {"agree": 0, "disagree": 0, "too_close_to_tell": 1}}, "all methods": {"on_each_member's_sign": {"agree": 0, "disagree": 0, "too_close_to_tell": 2}, "on_each_pair's_order": {"agree": 0, "disagree": 0, "too_close_to_tell": 1}}, "HSE06-D3(BJ) against r²SCAN+rVV10": {"on_each_member's_sign": {"agree": 2, "disagree": 0}, "on_each_pair's_order": {"agree": 0, "disagree": 0, "too_close_to_tell": 1}, "mean_difference": -0.045, "mean_absolute_difference_as_percent_of_the_mean_size": 12.5, "mean_absolute_difference_in_changes_between_members_as_percent_of_their_mean_size": null}, "rev-vdW-DF2 against r²SCAN+rVV10": {"on_each_member's_sign": {"agree": 2, "disagree": 0}, "on_each_pair's_order": {"agree": 0, "disagree": 0, "too_close_to_tell": 1}, "mean_difference": 0.02, "mean_absolute_difference_as_percent_of_the_mean_size": 5.6, "mean_absolute_difference_in_changes_between_members_as_percent_of_their_mean_size": null}, "RPBE against r²SCAN+rVV10": {"on_each_member's_sign": {"agree": 0, "disagree": 0, "too_close_to_tell": 2}, "on_each_pair's_order": {"agree": 0, "disagree": 0, "too_close_to_tell": 1}, "mean_difference": 0.365, "mean_absolute_difference_as_percent_of_the_mean_size": 101.4, "mean_absolute_difference_in_changes_between_members_as_percent_of_their_mean_size": null}}}, {"quantity": "the reaction energy, in eV", "methods_and_checks": [{"for": ["Ge(100)-(2×1), with one SH and one H on each dimer, and every SH on the same side of the row; site 2; (*Ge)₂(*GeH)Ge(SH); bond to *Ge (a back bond)"], "about": "Plane-wave PAW DFT on slabs in the DFT code, with no zero-point terms. A learned potential proposed the structures, r²SCAN+rVV10 converged them, and any other method is a single point on those. Where 17 saddles from the same search were set against experiments, mostly for small molecules on silicon and metals, r²SCAN+rVV10's energy from the gas was off by 0.38 eV on average (70% of their mean size), and too low in 16. Against seven measured activation energies of eliminations from silanes, halodisilanes and germanes in the gas, r²SCAN+rVV10 with zero-point terms was off by 0.18 eV on average (8%), and missed our mark on the changes between like reactions (0.28 eV off, or about 100% of their mean size). On those molecules ωB97M-V (7%) and CCSD(T) (5%) met our marks. The highest step of one atom's removal didn't predict the measured activation energies of eight whole etches of Si and SiO₂, and missed our mark. Three of those, all by halogens or their atoms, had a stage for which no path to a stable product was found, and the other five were off by 0.8 eV on average (about 80%). RPBE has no dispersion term, so can put a state that dispersion binds, as it does a large adsorbed molecule, far too high. The methods' agreement is therefore also counted without it. A value “on a cluster” is a hybrid's on the slab, corrected to the named method on a cluster that is cut from it, and so isn't independent of that hybrid's."}, {"for": ["Ge(100)-(2×1), with one SH and one H on each dimer, and every SH on the same side of the row; site 2; (*Ge)₂(*GeH)Ge(SH); bond to *GeH (a dimer bond)"], "about": "Plane-wave PAW DFT on slabs in the DFT code, with no zero-point terms. A learned potential proposed the structures, r²SCAN+rVV10 converged them, and any other method is a single point on those. Where 17 saddles from the same search were set against experiments, mostly for small molecules on silicon and metals, r²SCAN+rVV10's energy from the gas was off by 0.38 eV on average (70% of their mean size), and too low in 16. Against seven measured activation energies of eliminations from silanes, halodisilanes and germanes in the gas, r²SCAN+rVV10 with zero-point terms was off by 0.18 eV on average (8%), and missed our mark on the changes between like reactions (0.28 eV off, or about 100% of their mean size). On those molecules ωB97M-V (7%) and CCSD(T) (5%) met our marks. The highest step of one atom's removal didn't predict the measured activation energies of eight whole etches of Si and SiO₂, and missed our mark. Three of those, all by halogens or their atoms, had a stage for which no path to a stable product was found, and the other five were off by 0.8 eV on average (about 80%). RPBE has no dispersion term, so can put a state that dispersion binds, as it does a large adsorbed molecule, far too high. The methods' agreement is therefore also counted without it."}], "members": [{"member": "Ge(100)-(2×1), with one SH and one H on each dimer, and every SH on the same side of the row; site 2; (*Ge)₂(*GeH)Ge(SH); bond to *Ge (a back bond)", "note": "It's to the lowest product found. The path's own is +0.27 eV in r²SCAN+rVV10. ", "r²SCAN+rVV10": 0.08, "HSE06-D3(BJ)": 0.08, "rev-vdW-DF2": 0.1, "RPBE": 0.74, "ωB97M-V on a cluster": 0.1}, {"member": "Ge(100)-(2×1), with one SH and one H on each dimer, and every SH on the same side of the row; site 2; (*Ge)₂(*GeH)Ge(SH); bond to *GeH (a dimer bond)", "note": "Its own record lists a doubt. It's to the lowest product found. The path's own is -0.08 eV in r²SCAN+rVV10.", "r²SCAN+rVV10": -0.52, "HSE06-D3(BJ)": -0.6, "rev-vdW-DF2": -0.4, "RPBE": 0.35, "ωB97M-V": -0.65}], "agreement": {"margin": 0.03, "all methods but RPBE and ωB97M-V on a cluster": {"on_each_member's_sign": {"agree": 2, "disagree": 0}, "on_each_pair's_order": {"agree": 1, "disagree": 0}}, "all methods": {"on_each_member's_sign": {"agree": 1, "disagree": 1}, "on_each_pair's_order": {"agree": 1, "disagree": 0}}, "HSE06-D3(BJ) against r²SCAN+rVV10": {"on_each_member's_sign": {"agree": 2, "disagree": 0}, "on_each_pair's_order": {"agree": 1, "disagree": 0}, "mean_difference": -0.04, "mean_absolute_difference_as_percent_of_the_mean_size": 13.3, "mean_absolute_difference_in_changes_between_members_as_percent_of_their_mean_size": 13.3}, "rev-vdW-DF2 against r²SCAN+rVV10": {"on_each_member's_sign": {"agree": 2, "disagree": 0}, "on_each_pair's_order": {"agree": 1, "disagree": 0}, "mean_difference": 0.07, "mean_absolute_difference_as_percent_of_the_mean_size": 23.3, "mean_absolute_difference_in_changes_between_members_as_percent_of_their_mean_size": 16.7}, "RPBE against r²SCAN+rVV10": {"on_each_member's_sign": {"agree": 1, "disagree": 1}, "on_each_pair's_order": {"agree": 1, "disagree": 0}, "mean_difference": 0.765, "mean_absolute_difference_as_percent_of_the_mean_size": 255.0, "mean_absolute_difference_in_changes_between_members_as_percent_of_their_mean_size": 35.0}}}]}